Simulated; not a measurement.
{"formula": "Hg3PuSe2Cl6", "space_group": "C2/m", "property": "refractive index and optical absorption", "method": {"name": "r²SCAN+rVV10 by independent particles, moved to HSE06's gap, without excitons, local fields, phonons or spin–orbit coupling", "program": "dft", "known_error": "We have no test on magnets, and in our tests on 54 other crystals with direct gaps over 1.2 eV, it missed the refractive index measured below the gap by 3% on average."}, "notes": ["Spin–orbit coupling, which is left out, splits a partly filled f shell, and may change the gap and this spectrum markedly.", "The onsets share the error of HSE06's gap. We have no test on such magnets, and in our tests on four magnetic dioxides of actinides HSE06 missed the measured gap by 0.3 eV on average.", "The remaining notes are on the crystal's structure and ground state.", "A partly filled 5f shell has several states in r²SCAN, and a calculation can end in one that is up to 0.1 eV per atom above the lowest, with another gap and another ranking of the magnetic orders.", "r²SCAN puts the filled 5f levels of plutonium too high and the empty ones too low, so the real gap may be much wider than r²SCAN's, as it was by 1.5 to 2 eV in our tests of three dioxides.", "r²SCAN+rVV10 can choose the wrong magnetic order, or give one to a crystal that really has none."], "caution": "Some of these results are doubtful; see the notes after them.", "values": {"refractive_index_at_long_wavelengths": 2.21, "electronic_permittivity": 4.89, "refractive_index_at_589_nm": 2.36, "refractive_index_at_589_nm_by_polarisation": {"nearly perpendicular to the ab plane": 2.16, "at 8° from b": 2.39, "at 4° from a": 2.52}, "birefringence_at_long_wavelengths": 0.308, "birefringence_at_589_nm": 0.37, "abbe_number": null, "onset_of_direct_absorption_at_1_per_μm_eV": 2.47, "onset_above_band_gap_eV": 0.39, "onset_of_direct_absorption_at_10_per_μm_eV": 3.79, "direct_absorption_at_589_nm_per_μm": 0.011, "efficiency_of_an_ideal_solar_cell_0.5_μm_thick_by_direct_absorption_percent": 12.2}, "structure": {"cell": {"a": 15.404, "b": 7.568, "c": 6.432, "beta": 115.35}, "sites": [["Hg", "2a", 0, 0, 0], ["Hg", "4e", 0.25, 0.25, 0], ["Pu", "2d", 0, 0.5, 0.5], ["Se", "4i", 0.1814, 0, 0.1473], ["Cl", "4i", 0.4052, 0, 0.05], ["Cl", "8j", 0.1084, 0.2474, 0.476]], "relaxed_in": "r²SCAN+rVV10", "starting_structure": "a calculated one from the Alexandria database"}, "ground_state": {"method": "r²SCAN+rVV10", "program": "dft", "energy_above_hull_meV_per_atom": 61, "magnetic_order": "antiferromagnetic"}, "notes_on_the_results": {"notes": ["Every transition is moved up by 1.06 eV, which makes the least direct gap 2.10 eV, as in HSE06. That is also its band gap, to within 0.02 eV.", "The transition across r²SCAN+rVV10's least direct gap is forbidden or nearly so: its Kane energy 2|p|²/m is under 0.01 eV. The first transition at that point whose mean Kane energy is 1 eV or more lies 2.31 eV higher.", "Direct absorption that is under 1 per μm, but can still matter in a thick piece, begins at the least direct gap of 2.10 eV.", "Some polarisation reaches 1 per μm at 2.33 eV, and at 2.57 eV all of them do, a spread of 0.24 eV. The first polarisation lies at 38° from c and the last at 58° from c, 73° apart.", "Up to 9 eV, the mean ε₂, smoothed by 0.1 eV, has peaks of 7.3 at 5.2 eV, 3.9 at 6.5 eV and 4.0 at 7.8 eV.", "Light of 589 nm lies above the direct gap, so the index there is the real part of a complex one, which we haven't tested and which can change fast with the wavelength. The mean index rises by 0.1451 from 656 to 486 nm, for an Abbe number of 9.4, which doesn't count, since the crystal absorbs at or near those wavelengths.", "Sunlight (AM1.5G) offers 12.7 mA/cm² above the band gap of 2.09 eV, of which a film 500 nm thick on a mirror, with no reflection at its front, absorbs 7.5. With only the radiative loss of a perfect absorber with that gap, a film's efficiency would be 12.2%. That is as uncertain as the absorption near the edge.", "The shift exceeds the gap that it corrects, so the strength of the absorption near the edge is uncertain. Where that absorption is strong, the index is uncertain too, even at long wavelengths. In a magnet one shift for all transitions is crude, and those within an ion's own shell, which colour many such crystals, are missing. Its magnetic order, with its orbitals, has less symmetry than the given structure, and so adds to any difference between polarisations. Domains, or warmth, would average that part out. With Pu, spin–orbit coupling could lower the edge by anything from almost nothing to about 1.2 eV, and no value from this spectrum is corrected for that. If p, d or f levels of Hg and Pu form a band edge, spin–orbit coupling mixes them, which can brighten a weak or forbidden transition, though not one that parity forbids, and can shrink the spread between polarisations. r²SCAN+rVV10 misplaces the f levels of Pu, so the transitions from or to them are unreliable.", "The remaining notes are on the crystal's structure and ground state.", "The ground state's moments on plutonium are the spins alone, without the orbital moments that spin–orbit coupling brings. The real moments on plutonium, and their order, may be quite different, or they may vanish.", "In its magnetic order, a distortion strains the crystal by up to 1.4% and shifts atoms by up to 0.08 Å, which is averaged out in the structure that is given."]}, "run_times": {"this_property": ["HSE06 single point with band energies, 2 runs (24 atoms, 12 k-points, bands at 6 k-points, spin-polarised): 24 to 35 min each on 32 vCPUs (Intel Xeon).", "PBEsol+U single point, 2 runs (24 atoms, 6 k-points, spin-polarised): 56 to 69 s each on 4 vCPUs (Intel Xeon).", "PBEsol+U search for the lowest filling of the orbitals (24 atoms, 6 k-points, spin-polarised, light settings): 4.5 min on 4 vCPUs (Intel Xeon).", "r²SCAN+rVV10 single point with independent-particle optics, 2 runs (24 atoms, 64 k-points, spin-polarised): 5.0 min (1 k-point for the optics, 61 empty bands) and 74 min (144 empty bands, k·p interpolation between the k-points) on 16 vCPUs (Intel Xeon).", "Together these used 53 vCPU-hours."]}}